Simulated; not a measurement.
{"formula": "BaSrCuZn", "space_group": "R3m", "property": "surface energy and work function", "of": {"face": "(0 0 0 1)", "terminations": ["Ba, with CuZn at 2.19 Å beneath it as cut", "Sr, with CuZn at 2.00 Å beneath it as cut"]}, "method": {"name": "r²SCAN+rVV10 on a slab", "program": "dft", "known_error": "In our r²SCAN tests, work functions were 0.2 eV too low on average and up to 0.7 (37 faces of 16 crystals), and five elements' mean surface energies within 21% of measurement; compounds' are untested."}, "notes": ["The surface stress is rough: in our test on one face of a metal, it went from 0.8 to 1.9 N/m with the mesh and the thickness.", "Layers, chains or molecules can stay where the learned potential left them, with forces under the limit, so the outer atoms' moves are unsure.", "The cut breaks no bond between nearest neighbours.", "The slab's two sides differ, so its energy and stress are their means, and any pair of numbers is in the order of the terminations.", "The slab is bare and stoichiometric. A learned potential (PET-OMat) chose its cut and starting positions, from which r²SCAN+rVV10 relaxed it, with its middle held. A reconstruction may have been missed, and no other thickness was tried."], "structure": {"cell": {"a": 4.414, "c": 24.538}, "sites": [["Ba", "3a", 0, 0, 0], ["Sr", "3a", 0, 0, 0.1708], ["Cu", "3a", 0, 0, 0.4227], ["Zn", "3a", 0, 0, 0.7561]], "relaxed_in": "r²SCAN+rVV10", "starting_structure": "a calculated one from the Alexandria database", "slab": {"atoms": 8, "thickness_A": 16.4, "surface_cell": {"a": 4.41, "b": 4.41, "gamma": 120.0}}}, "values": {"mean_surface_energy_J_per_m2": 0.31, "cleavage_energy_meV_per_A2": 38.2, "work_function_eV": [2.66, 2.76], "mean_tensile_surface_stress_averaged_over_directions_N_per_m": -0.3, "outer_atoms_move_out_from_slab_middle_A": [{"Ba": -0.09}, {"Sr": -0.08}]}, "ground_state": {"method": "r²SCAN+rVV10", "program": "dft", "energy_above_hull_meV_per_atom": 20, "magnetic_order": "none"}, "run_times": {"this_property": ["The learned potential PET-OMat, first guess at the structure, which DFT may not use (4 atoms): 12 s on 4 vCPUs (AMD EPYC).", "The learned potential PET-OMat, screening and relaxations of candidate slabs (at most 112 atoms, 12 faces): 83 s on 16 vCPUs (Intel Xeon).", "r²SCAN+rVV10 relaxation in a fixed cell (8 atoms, 81 k-points, cell with vacuum, 4 steps): 11 s on 16 vCPUs (AMD EPYC).", "r²SCAN+rVV10 single point, 2 runs: 21 s (8 atoms, 169 k-points, cell with vacuum) and 43 s (4 atoms, 1,352 k-points) on 4 vCPUs (AMD EPYC).", "Together these used 30 vCPU-minutes."]}}